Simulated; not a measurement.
{"formula": "Co5Ni4", "space_group": "I4/mmm", "property": "phonon-limited electrical resistivity", "method": {"name": "Harmonic phonons and their coupling to each spin's electrons by linear response in PBEsol, without spin–orbit coupling, and then the Boltzmann equation with the spins held in the ground state's order, whose result our own script scales to the converged plasma energies", "program": "dft", "known_error": "It leaves out magnons and disorder of the spins, and in our tests it gave 0.24 to 0.79 times the measured resistivities of seven magnets that are ordered at 300 K, and Fe's current a polarisation of 21%, against 77% measured in a film (arXiv:2412.20531)."}, "notes": ["Its metals are perfectly ordered here, and a real alloy of them may not be. The resistivity is the ordered model's. Scattering by disorder is left out, and can far outweigh the phonons', so the disordered alloy's may be many times higher.", "The mesh of phonons stands for a supercell 15 Å wide.", "The current is shared between the spins by Ziman's formula, as if only phonons scattered, and no collision flipped a spin.", "Magnons and disorder of the spins are left out. They add to the resistivity and mix the two spins' currents, the more so the nearer the ordering temperature is, which isn't calculated here.", "A magnet's phonons are interpolated plainly, with no correction from the mesh for the Fermi surface, which can put λ a fifth or more off.", "These numbers are for spins that are held in order, which can itself make directions differ. If the real crystal orders only below 300 K, or not at all, then at 300 K its current isn't polarised, and any disordered moments may scatter more than the phonons do.", "It's in PBEsol since we don't run r²SCAN's linear response on magnets.", "The remaining notes are on the crystal's structure and ground state.", "r²SCAN puts the magnetic metals Cr, Fe and Co too low in energy beside many of their compounds, so one that has been made can seem unstable, most of all where that element is among its competing phases.", "r²SCAN can give a metal moments that are too large, or that the real one lacks, and can choose the wrong order."], "caution": "Some of these results are doubtful; see the notes after them.", "values": {"resistivity_300K_microohm_cm": 2.1, "current_weighted_mean_free_path_300K_nm": 69, "currents_spin_polarisation_towards_the_majority_percent": 95, "largest_size_of_that_polarisation_along_any_direction_percent": 96, "carriers_by_spin": {"majority": {"plasma_energy_eV": 5.3, "states_at_fermi_level_per_eV_per_atom": 0.16, "electron_phonon_coupling_lambda": 0.062, "transport_electron_phonon_coupling": 0.059}, "minority": {"plasma_energy_eV": 2.7, "states_at_fermi_level_per_eV_per_atom": 0.94, "electron_phonon_coupling_lambda": 0.58, "transport_electron_phonon_coupling": 0.63}}}, "structure": {"cell": {"a": 7.368, "c": 3.514}, "sites": [["Co", "2a", 0, 0, 0], ["Co", "8h", 0.3341, 0.3341, 0], ["Ni", "8i", 0.3337, 0, 0]], "relaxed_in": "r²SCAN", "starting_structure": "a calculated one from the Alexandria database"}, "ground_state": {"method": "r²SCAN", "program": "dft", "energy_above_hull_meV_per_atom": 24, "magnetic_order": "ferromagnetic"}, "notes_on_the_results": {"notes": ["The values aren't for the structure given, but for the one to which it relaxes again in PBEsol, where its volume is 1.9% smaller. The moments within its atoms' spheres are 14% below the ground state's, and its net moment is 10.50 μB per formula unit, against the ground state's 11.80.", "Any mean free path isn't scaled to the converged plasma energies, and its convergence wasn't checked. With an eighth of the points on the mesh for the Fermi surface, the resistivity differs by 2%. For any spin that carries much of the current, the full mesh's density of states is within 3% of the converged one. The phonons' own mesh wasn't refined."]}, "run_times": {"this_property": ["PBEsol single point, 2 runs (9 atoms, spin-polarised): 6 s (81 k-points) and 26 s (1,029 k-points) on 4 vCPUs (Intel Xeon).", "PBEsol relaxation (9 atoms, 375 k-points, spin-polarised, 6 steps): 16 s on 4 vCPUs (Intel Xeon).", "PBEsol DFPT electron–phonon coupling with its ground state and Boltzmann resistivity (9 atoms, 192 k-points, 24-point q-mesh, 5,184-point fine k- and q-mesh, spin-polarised): 1.7 h on 60 vCPUs (Intel Xeon).", "Together these used 103 vCPU-hours."]}}